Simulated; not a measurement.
{"formula": "Ca2Pt2In3Ge", "space_group": "Cm", "property": "orbital make-up of the electronic states", "method": {"name": "r²SCAN, with Löwdin's projections of the states", "program": "our DFT code", "known_error": "In our tests on 61 crystals, our DFT code and VASP agreed within 0.05 eV on a centre and 1 point on a share nine times in ten, but another choice of orbitals often changes a share by 10 to 60% of itself, and typically moves a centre by 0.1 eV, or by 0.3 for an early metal's d and 0.7 for a metal's p."}, "notes": ["Our DFT code projects the states on free atoms' orbitals, made orthogonal by Löwdin's method, and our own script averages over energy, so counts and shares are approximate.", "A shell's centre is the mean energy of the middle 80% of its filled states, over all its element's atoms, and its marks are the means around their 10% and 90% points. Its count includes its share of the bonds, so a formally empty shell has one too.", "Energies are from the Fermi level, and states are counted down to −12 eV, or −17 for In 5s, In 5p, Ge 4s and Ge 4p. A shell may have gaps between its marks, so its centre is a mean and needn't be a level. Weight in a distant band can pull a mark far out, and the centre too.", "Densities of states are of both spins, and are converged to about 5%, except beside narrow peaks and in dips. Those at the Fermi level are averaged over about 0.1 eV, so beside a steep edge they take in its tail.", "The rest of the states lies in shells that aren't named, such as most elements' outer s, or in no orbital, as between the atoms. Most metals' empty p shells aren't projected on, so their neighbours' counts and shares take in part of that weight.", "The empty d shell of Ca is projected on for the shares, and not for the counts.", "The d shell of Ca is wide enough to take in part of the neighbours' states, so its weight at the Fermi level can be too high.", "These states are calculated without spin–orbit coupling, which would split In 5p and Pt 5d."], "structure": {"cell": {"a": 10.567, "b": 4.403, "c": 7.439, "beta": 91.55}, "sites": [["Ca", "2a", 0, 0, 0], ["Ca", "2a", 0.1474, 0, 0.5253], ["Pt", "2a", 0.2781, 0, 0.9791], ["Pt", "2a", 0.8581, 0, 0.5151], ["In", "2a", 0.4249, 0, 0.2981], ["In", "2a", 0.4446, 0, 0.7012], ["In", "2a", 0.7119, 0, 0.1991], ["Ge", "2a", 0.7216, 0, 0.8049]], "relaxed_in": "r²SCAN", "starting_structure": "a calculated one from the Open Quantum Materials Database"}, "values": {"filled_shells": {"Pt 5d": {"electrons_per_atom": 9.1, "centre_eV": -3.48, "lower_mark_eV": -4.8, "upper_mark_eV": -2.1}, "In 5s": {"electrons_per_atom": 1.2, "centre_eV": -5.83, "lower_mark_eV": -8.5, "upper_mark_eV": -1.6}, "In 5p": {"electrons_per_atom": 2.4, "centre_eV": -3.0, "lower_mark_eV": -7.2, "upper_mark_eV": -0.5}, "Ge 4s": {"electrons_per_atom": 1.5, "centre_eV": -8.71, "lower_mark_eV": -10.3, "upper_mark_eV": -2.8}, "Ge 4p": {"electrons_per_atom": 3.1, "centre_eV": -3.27, "lower_mark_eV": -6.3, "upper_mark_eV": -0.6}}, "states_at_the_fermi_level_per_eV_per_atom": 0.34, "mean_states_per_eV_per_atom_in_ranges_from_the_fermi_level": {"−1.5 to 0 eV": 0.44, "−0.3 to 0 eV": 0.38, "0 to 0.3 eV": 0.33, "0 to 1.5 eV": 0.3}, "shares_at_the_fermi_level_percent": {"In 5p": 38, "Ca 3d": 21, "Pt 5d": 13, "Ge 4p": 11, "In 5s": 6, "Ge 4s": 2, "the rest": 10}, "states_at_the_fermi_level_per_eV_per_atom_of_its_element": {"Ca 3d": 0.28, "Pt 5d": 0.18, "In 5s": 0.052, "In 5p": 0.34, "Ge 4s": 0.051, "Ge 4p": 0.29}}, "ground_state": {"method": "r²SCAN", "program": "our DFT code", "energy_above_hull_meV_per_atom": 22, "magnetic_order": "none"}, "notes_on_the_results": {"notes": ["Within 1.5 eV of the Fermi level the density of states, per eV and atom and averaged over about 0.1 eV, is highest (0.56) at −1.05 eV. Within 1.5 eV of the Fermi level it is lowest (0.25) at +0.80 eV."]}, "run_times": {"this_property": ["Our DFT code, r²SCAN single point with density of states, 2 runs (8 atoms, 405 k-points, 2,304-point k-mesh for the density of states): 76 to 85 s each on 16 vCPUs (AMD EPYC).", "Of these, the runs added for the analysis of the shells (methods run: r²SCAN) used 20 vCPU-minutes.", "Of these, the runs added for the analysis of the Fermi level (methods run: r²SCAN) used 23 vCPU-minutes.", "A calculation may also rest on runs that weren't added for it."]}}